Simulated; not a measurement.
{"formula": "Ce2ThS5", "space_group": "Pnma", "property": "band gap", "method": {"name": "HSE06, without phonons or spin–orbit coupling", "program": "dft", "known_error": "We have no test on such magnets, and in our tests on 44 magnetic insulators of 3d metals HSE06 missed the measured gap by 0.7 eV on average."}, "notes": ["Spin–orbit coupling, which is left out, splits a partly filled f shell, and may change this gap markedly.", "The remaining notes are on the crystal's structure and ground state.", "r²SCAN leaves the 4f electron of trivalent Ce at the Fermi level, which can make an insulator a metal. A partly filled 4f shell has several states in r²SCAN, and a calculation can end in one that is up to 0.1 eV per atom above the lowest.", "r²SCAN can choose the wrong magnetic order, or give one to a crystal that really has none."], "caution": "The crystal's structure or ground state is in some doubt; see the notes after the results.", "structure": {"cell": {"a": 12.115, "b": 8.309, "c": 7.613}, "sites": [["Ce", "8d", 0.1776, 0.0008, 0.017], ["Th", "4c", 0.009, 0.25, 0.5749], ["S", "4c", 0.0027, 0.25, 0.9573], ["S", "4c", 0.1873, 0.25, 0.3312], ["S", "4c", 0.284, 0.25, 0.8001], ["S", "8d", 0.0995, 0.542, 0.6614]], "relaxed_in": "r²SCAN", "starting_structure": "a calculated one from the Materials Project"}, "values": {"band_gap_eV": 2.19, "gap_type": "direct", "valence_top_at": "Γ", "conduction_bottom_at": "Γ", "least_direct_gap_eV": 2.19, "band_gap_with_spin_orbit_eV": null}, "ground_state": {"method": "r²SCAN", "program": "dft", "energy_above_hull_meV_per_atom": 0, "band_gap_eV": 0.6, "band_gap_with_spin_orbit_eV": 0.56, "magnetic_order": "ferromagnetic", "kind_of_order_is_decided_in_this_method": false}, "notes_on_the_results": {"notes": ["Both edges belong to the majority spin.", "HSE06 with spin–orbit coupling isn't set up here for magnets. The change that the coupling makes in r²SCAN would leave a gap of 2.16 eV, but what it does to this partly filled shell there needn't hold in HSE06.", "The remaining notes are on the crystal's structure and ground state.", "The magnetic order is undecided, since the runs disagree on how the lowest states rank."]}, "run_times": {"this_property": ["HSE06 single point with band energies (32 atoms, 12 k-points, bands at 6 k-points, spin-polarised): 51 min on 32 vCPUs (AMD EPYC)."]}}